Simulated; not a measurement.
{"formula": "Sn(NH3)2F4", "space_group": "P2_1/c", "property": "band gap under pressure", "method": {"name": "r²SCAN+rVV10, from cells of slightly less and more volume with the shape and atoms relaxed, at 0 K", "program": "dft", "known_error": "In our tests of r²SCAN on nine mostly stiff crystals without moments, the gap's dE/d ln V was on average 1.0 eV from the measured one and its dE/dP 7 meV per GPa, though a soft crystal's error per GPa can be many times that."}, "notes": ["Its molecules, chains or layers are only weakly bound to one another, so the modulus, and any slope per GPa, is rough.", "The slopes leave out spin–orbit coupling, which can change them.", "The remaining notes are on the crystal's structure and ground state.", "In a crystal of molecules, the gap in r²SCAN+rVV10 was typically 35 to 45% narrower than by G₀W₀ in our tests."], "caution": "Some of these results are doubtful; see the notes after them.", "values": {"gap_slope_with_pressure_meV_per_GPa": 13.8, "gap_slope_with_log_volume_eV": -0.31, "least_direct_gap_slope_with_log_volume_eV": -0.31, "hydrostatic_bulk_modulus_GPa": 22.2}, "structure": {"cell": {"a": 5.057, "b": 6.049, "c": 8.451, "beta": 114.73}, "sites": [["Sn", "2a", 0, 0, 0], ["N", "4e", 0.2699, 0.2111, 0.5653], ["H", "4e", 0.205, 0.1133, 0.4565], ["H", "4e", 0.2479, 0.1266, 0.6636], ["H", "4e", 0.4839, 0.2521, 0.1014], ["F", "4e", 0.0096, 0.5065, 0.7381], ["F", "4e", 0.3424, 0.6968, 0.5791]], "relaxed_in": "r²SCAN+rVV10", "starting_structure": "a calculated one from the Materials Project"}, "ground_state": {"method": "r²SCAN+rVV10", "program": "dft", "energy_above_hull_meV_per_atom": 0, "band_gap_eV": 5.92, "band_gap_with_spin_orbit_eV": 5.92, "magnetic_order": "none"}, "notes_on_the_results": {"notes": ["With 2% less and more volume (steps of 0.02 in ln V), and the shape and atoms relaxed, the pressure changes by +0.49 and −0.40 GPa, which is a bulk modulus of 22.2 GPa. Each 1% of volume changes a by 0.43%, b by 0.53% and c by −0.08%, and the angles too.", "The r²SCAN+rVV10 gap changes by +6 meV when squeezed and by −6 meV when stretched, so dE/d ln V is −0.31 eV and dE/dP is 13.8 meV per GPa.", "The gap stays direct, so the least direct gap has nearly the same slope.", "A slope of under 1 eV in the volume is within the method's error, so even its sign is unsure."]}, "run_times": {"this_property": ["r²SCAN+rVV10 relaxation in a fixed cell, 9 runs (26 atoms, 144 k-points): from 16 s (5 steps) to 36 s (7 steps) on 16 vCPUs, summing to 3.6 min.", "r²SCAN+rVV10 single point with band energies, 3 runs (26 atoms, 40 k-points): from 6 s (bands at 48 k-points) to 14 s (bands at 68 k-points) on 16 vCPUs (Intel Xeon), summing to 34 s.", "Together these used 67 vCPU-minutes."]}}